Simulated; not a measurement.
{"formula": "EuTe", "space_group": "Fm-3m", "property": "relaxed structure and ground state", "method": {"name": "PBEsol", "program": "dft", "in_general": "The crystal is relaxed with density functional theory in a plane-wave PAW code, using PBEsol, a GGA functional, with spin. DFT starts from a learned potential's guess (PET-MAD or PET-OMat) where that lies near the starting structure, and from the starting structure too where the guess goes far. A few collinear magnetic orders are tried wherever a moment survives, and the relaxation keeps the starting symmetry unless such an order lowers it. All this is at 0 K, for perfectly ordered crystals, without zero-point energy, spin–orbit coupling, a Hubbard U or long-range dispersion forces.", "caveats": ["PBEsol puts Eu's filled 4f levels too high, which narrows the gap of a compound of divalent Eu or closes it, and its volume can be 10% too small.", "The ground state's runs didn't search the filling of the open d or f shell, so a state of lower energy, perhaps with a gap, may have been missed."]}, "notes": ["PBEsol puts Eu's filled 4f levels too high, which narrows the gap of a compound of divalent Eu or closes it, and its volume can be 10% too small."], "caution": "Some of these results are doubtful; see the notes after them.", "structure": {"cell": {"a": 6.389}, "sites": [["Eu", "4a", 0, 0, 0], ["Te", "4b", 0.5, 0.5, 0.5]], "relaxed_in": "PBEsol", "starting_structure": "a measured one from the Crystallography Open Database", "before_relaxation": {"space_group": "Fm-3m", "cell": {"a": 6.572}, "sites": [["Eu", "4a", 0, 0, 0], ["Te", "4b", 0.5, 0.5, 0.5]]}}, "values": {"volume_Å3_per_atom": 32.6, "density_g_per_cm3": 7.12, "formation_energy_eV_per_atom": -1.704, "band_gap_eV": 0.0, "magnetic_order": "ferromagnetic", "net_spin_moment_μB_per_formula_unit": 6.98, "largest_atomic_spin_moment_μB": 6.8}, "measured": ["Measured at an unlisted temperature: a = 6.572 Å (Klemm and Senff, Zeitschrift für anorganische und allgemeine Chemie, 1939; COD 1010578). Cells that old were often given in kX units, and so may be 0.2% too short. The relaxed volume is 8.1% smaller."], "notes_on_the_results": {"notes": ["Relaxed EuTe: space group Fm-3m, 2 atoms in the primitive cell, 32.60 Å³ per atom, 7.12 g/cm³", "Neighbours: Eu has 6 Te at 3.19 Å [EuTe₆ octahedron]. Te has 6 Eu at 3.19 Å.", "Formation energy: −1.704 eV per atom, from bcc Eu (space group Im-3m, antiferromagnetic in PBEsol) and trigonal Te (space group P3_121).", "Magnetism: ferromagnetic, with a net moment of 6.98 μB per formula unit (μ₀M = 1.247 T). The pairs that Te bridges at over 140° are Eu–Te–Eu at 6.39 Å (180°). The moments within atomic spheres, whose radii are about 0.4 of each atom's shortest bond and so grow with it, are Eu 6.80, Te −0.06 μB.", "This is the lowest state found from five collinear starts. On the structure relaxed from parallel spins, rougher runs with fewer k-points give the states these energies in meV per Eu, by the share of Eu–Eu pairs that are opposed: parallel, 0; 1/4 at 4.52 Å and half at 6.39 Å, +9.5; 2/3 at 4.52 Å and none at 6.39 Å, +18.1; half at 4.52 Å and all at 6.39 Å, +19.0. With each relaxed and with the full k-points, the best other state of short period lies 18.4 meV per Eu higher. An order that turns over less often, as with two layers up and two down, or unevenly, as with one spin in four, lies closer to parallel spins, at +9.8 meV per Eu with the full k-points, but isn't counted as the best other state. The list leaves out further states, from +23 up.", "Band gap (PBEsol): none, as the valence and conduction bands overlap, by at least 0.39 eV. The density of states at the Fermi level, averaged over about 0.1 eV, is 0.43 per eV per atom. Its spin polarisation is 79%, in favour of the majority spin. It isn't a half-metal: the minority spin has a gap of 1.31 eV, but the Fermi level lies 0.21 eV above it. But PBEsol puts europium's filled 4f states too high, which often closes a gap, and makes what is said of the two spins unreliable. The electrons here nearly fill whole bands, so the real crystal may well be a semiconductor."], "on_the_method": {"caveats": ["The density of states at the Fermi level, averaged over about 0.1 eV, is 0.43 per eV per atom. Its spin polarisation is 79%, in favour of the majority spin. It isn't a half-metal: the minority spin has a gap of 1.31 eV, but the Fermi level lies 0.21 eV above it. But PBEsol puts europium's filled 4f states too high, which often closes a gap, and makes what is said of the two spins unreliable."]}}, "run_times": {"this_calculation": ["PBEsol single point, 6 runs (spin-polarised): from 3 s (2 atoms, 5×5×5 k-mesh) to 31 s (8 atoms, 256 k-points, light settings) on 4 vCPUs (Intel Xeon), summing to 88 s.", "PBEsol single point (8 atoms, 1,024 k-points, spin-polarised): 36 s on 16 vCPUs (Intel Xeon).", "PBEsol relaxation, 3 runs (2 atoms, spin-polarised): from 13 s (11×11×11 k-mesh, 4 steps) to 25 s (16×16×16 k-mesh, 3 steps) on 4 vCPUs (Intel Xeon), summing to 62 s.", "PBEsol relaxation (4 atoms, 2,048 k-points, spin-polarised, 4 steps): 25 s on 16 vCPUs (Intel Xeon).", "PBEsol single point with band energies, 3 runs (2 atoms, 16×16×16 k-mesh, spin-polarised): from 8 s (bands at 6 k-points) to 13 s (bands at 132 k-points) on 4 vCPUs, summing to 30 s.", "Together these used 28 vCPU-minutes."]}}